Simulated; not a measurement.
{"material": "amorphous SiO₂/largely crystalline HfO₂ with an oxide layer of 50% Al and 50% Sn", "family": "dipole layers between amorphous silica and largely crystalline hafnia", "design": {"dopant": "Al", "codopant": "Sn", "share": 50}, "added_cations_1e14_per_cm2": {"Al": 3.63, "Sn": 3.63}, "method": "Learned potentials made this structure. NEP89 quenched the two films, and PET-MAD relaxed them, and then, with every mass set to 25 u, melted the middle of the stack at 5000 K, held it at 3200 K for 4.5 ps, cooled it to 1400 K in 9 ps and then to 100 K, and relaxed it. r²SCAN at 500 eV (PAW, Γ point, dipole correction) then relaxed it for up to 12 steps, towards 0.12 eV/Å. Atoms tagged 0 stayed where the potentials put them, and those tagged 2 moved as one body. The undoped stacks' and crystalline oxides' values were calculated beforehand in the DFT code, with the same PAW files. A threshold shift is the vacuum step of a blank, which is the same stack with a layer of HfO₂, less this stack's.", "check_against_measurements": "This method missed its check: for six elements, differences between mean shifts were 0.32 V off, where 0.25 was allowed and predicting no change gives 0.44. That supports a large change's direction, and not its size. The other quantities are unchecked. Measured with Al alone, in other stacks: +40 mV for each 10¹⁴/cm² (Suarez-Segovia et al., IEEE Electron Device Letters), and +0.12 V for 0.56 nm of its oxide (Zheng et al., IEEE Transactions on Electron Devices, 2022). No measured shift was compared for Sn.", "limits": "There is no silicon channel, gate metal or fixed charge, and the layer was put at the interface by hand. The potentials have no explicit long-range electrostatics. PET-MAD's energies favour large dipoles more than r²SCAN's do, so it probably exaggerates differences between layers. The slab's free faces can set its gap. The melt's height is fixed by an assumed volume for each oxide, which the added thickness mostly repeats.", "note": "This is one small glass. Its step scatters from glass to glass by 0.6 to 1.2 V, depending on the layer, so only the mean of many is a prediction. A state's shares are as the DFT code divides it among the atoms, and another division would give other shares.", "zero_of_the_shifts": "The blank only adds HfO₂ to HfO₂, which should shift nothing, yet its vacuum step lies 0.26 ± 0.05 V from that of the stack with no layer, for an unknown cause. So the zero of these shifts is unsure by about that much, and those from the blank were mostly more negative than the measured ones.", "threshold_shift_of_all_cells_V": {"mean": 0.034, "standard_error": 0.079, "cells": 118, "mean_from_the_stack_with_no_layer": 0.298}, "r2SCAN": {"vacuum_step_hafnia_less_silica_eV": -1.597, "slab_gap_eV": 3.32, "highest_filled_state_shares": {"O": 0.96, "Si": 0.02, "Hf": 0.01, "Sn": 0.0, "Al": 0.01}, "lowest_empty_state_shares": {"O": 0.56, "Si": 0.03, "Hf": 0.05, "Sn": 0.36, "Al": 0.01}, "threshold_shift_V": -0.257, "largest_force_left_eV_per_angstrom": 0.092, "dopants": {"Al": {"effective_coordination_number": 4.19, "oxygen_bond_angstrom": 1.79, "share_of_its_oxygens_on_Si": 0.27, "share_of_its_oxygens_on_Hf": 0.8}, "Sn": {"effective_coordination_number": 4.5, "oxygen_bond_angstrom": 1.986, "share_of_its_oxygens_on_Si": 0.47, "share_of_its_oxygens_on_Hf": 0.47}}, "Si_O_Si_bridges": 41, "oxygens_on_one_Si": 14, "O_O_bonds": 0}, "structure_from_the_learned_potentials": {"cell_angstrom": [10.5, 10.5, 29.0], "elements": "O O O O O O O O O O Si O O Si O Si O Si Si Si O O Si O Si Si O O O O O O O O O Si Si Si Si O O O O Si Si Si Si O O O O O O Si O Si Si Si O Si Si O O O Si O O O O O O O Hf O O Hf O O O Hf Hf O Hf O Hf Hf Hf Hf O Hf O O Hf O O O Hf Hf Hf O O O O O O O O O O O O Hf Hf O Hf Hf O O O Hf O O Hf O O O O O Hf O O O O O O Hf O O Hf O O O O Hf Sn O O O Al O O O Sn O Sn O O Al O O O O Al O Sn Al", "tags": "0000001010011001100101110011100000010111111100110101001010111010101111111112112222111122112121221122222111122212112212111111212121221221221122221111111111111111111111", "positions_angstrom": [[5.554, 1.892, 6.291], [6.562, 4.452, 5.782], [10.26, 9.547, 7.728], [0.335, 1.472, 8.847], [4.855, 10.169, 7.655], [3.696, 0.195, 5.314], [0.297, 6.317, 14.551], [0.95, 10.071, 5.401], [1.696, 10.04, 12.659], [6.982, 8.707, 7.756], [5.445, 3.518, 6.585], [4.659, 3.026, 16.192], [4.891, 2.495, 11.166], [2.313, 3.588, 6.218], [0.058, 5.784, 7.994], [3.552, 7.276, 9.75], [0.489, 8.007, 12.021], [0.138, 5.9, 6.379], [1.889, 1.726, 8.45], [6.815, 8.463, 17.044], [4.656, 7.613, 8.56], [2.438, 6.416, 8.929], [1.923, 6.463, 14.323], [7.273, 3.628, 10.158], [2.177, 0.62, 5.775], [10.296, 10.442, 9.057], [7.487, 5.675, 12.638], [2.906, 1.709, 9.691], [7.201, 1.363, 11.19], [8.821, 9.131, 5.698], [3.919, 3.954, 6.127], [5.776, 3.847, 8.175], [0.394, 7.495, 6.029], [2.238, 0.575, 7.383], [6.264, 9.827, 5.515], [6.216, 9.285, 11.623], [7.304, 8.705, 6.143], [3.253, 2.566, 11.029], [0.876, 6.291, 9.228], [2.697, 5.714, 15.528], [8.843, 10.499, 9.733], [6.531, 5.934, 10.021], [2.845, 8.527, 10.558], [3.407, 5.258, 11.935], [7.601, 5.665, 6.225], [6.919, 4.729, 8.979], [8.494, 0.426, 11.266], [9.71, 1.097, 12.068], [7.612, 5.646, 7.847], [4.062, 6.376, 10.966], [9.173, 5.46, 5.778], [7.586, 4.502, 15.215], [2.057, 3.175, 7.766], [10.387, 9.056, 6.185], [0.837, 10.075, 10.263], [5.102, 0.3, 6.171], [7.151, 6.577, 11.366], [5.566, 8.991, 8.521], [0.31, 5.649, 10.642], [1.526, 9.092, 11.33], [6.477, 2.764, 11.323], [7.103, 7.134, 5.688], [6.131, 7.702, 11.893], [1.957, 2.213, 5.352], [10.14, 7.131, 10.972], [1.336, 4.87, 5.868], [5.809, 9.504, 10.05], [8.575, 7.228, 10.987], [2.22, 5.842, 12.853], [0.203, 7.747, 9.549], [2.897, 4.141, 10.877], [7.778, 9.644, 11.969], [6.374, 0.292, 19.536], [3.984, 1.034, 17.72], [6.613, 1.637, 18.022], [1.356, 7.183, 22.153], [6.184, 7.045, 17.617], [5.469, 6.572, 14.942], [8.355, 5.817, 23.629], [10.106, 4.518, 23.258], [4.858, 1.934, 22.156], [4.858, 5.814, 23.625], [1.065, 3.145, 18.316], [6.949, 0.962, 14.679], [8.411, 2.565, 18.182], [10.155, 5.989, 19.35], [6.604, 9.766, 23.255], [6.608, 4.521, 23.256], [4.524, 4.629, 12.894], [3.08, 8.364, 19.388], [6.604, 8.294, 21.863], [1.454, 4.964, 19.06], [1.355, 1.932, 22.157], [9.914, 6.516, 17.372], [1.354, 8.623, 23.678], [8.353, 0.565, 23.632], [1.745, 9.787, 14.799], [10.343, 0.157, 19.558], [10.103, 9.768, 23.256], [3.106, 3.044, 21.872], [10.106, 3.044, 21.87], [8.352, 8.624, 23.675], [4.859, 3.374, 23.682], [1.751, 2.179, 16.52], [5.641, 9.049, 16.044], [4.598, 6.926, 20.004], [1.438, 7.209, 20.048], [4.852, 0.565, 23.628], [10.106, 8.294, 21.866], [3.105, 8.295, 21.866], [4.504, 9.782, 19.716], [8.355, 7.182, 22.151], [3.381, 5.099, 19.699], [9.788, 9.025, 18.708], [4.854, 7.182, 22.151], [3.107, 4.518, 23.258], [1.312, 1.844, 20.055], [1.356, 5.813, 23.626], [8.26, 6.597, 19.917], [6.421, 5.831, 19.324], [0.508, 9.17, 16.121], [2.284, 2.061, 12.202], [9.589, 5.263, 15.61], [8.897, 2.087, 16.214], [8.356, 3.375, 23.683], [8.226, 8.295, 16.307], [10.103, 5.765, 21.67], [10.231, 1.525, 18.144], [8.356, 1.931, 22.158], [4.999, 1.788, 20.068], [1.355, 3.372, 23.686], [3.098, 0.516, 21.671], [0.135, 3.979, 16.618], [3.106, 5.767, 21.672], [10.101, 0.516, 21.673], [3.19, 0.992, 19.518], [4.855, 8.622, 23.679], [6.603, 0.516, 21.672], [5.146, 3.096, 18.122], [9.829, 3.456, 14.284], [1.352, 0.564, 23.63], [6.607, 5.766, 21.668], [6.608, 3.045, 21.869], [3.104, 9.769, 23.256], [4.259, 6.556, 16.462], [3.541, 0.392, 15.07], [5.162, 4.318, 20.036], [8.343, 1.296, 19.914], [3.441, 1.78, 16.231], [6.979, 9.381, 18.366], [7.036, 4.183, 18.262], [1.808, 9.95, 19.33], [5.424, 10.313, 14.575], [2.427, 8.011, 14.338], [6.123, 5.075, 13.9], [0.678, 1.083, 14.414], [4.43, 5.208, 17.915], [0.174, 2.389, 15.561], [6.781, 3.213, 12.912], [3.232, 7.838, 17.554], [9.653, 4.015, 19.065], [5.178, 9.972, 12.67], [0.867, 1.176, 12.647], [3.115, 3.122, 18.859], [7.989, 2.594, 14.468], [9.797, 8.354, 17.08]]}, "structure_after_r2SCAN": {"cell_angstrom": [10.5, 10.5, 29.0], "elements": "O O O O O O O O O O Si O O Si O Si O Si Si Si O O Si O Si Si O O O O O O O O O Si Si Si Si O O O O Si Si Si Si O O O O O O Si O Si Si Si O Si Si O O O Si O O O O O O O Hf O O Hf O O O Hf Hf O Hf O Hf Hf Hf Hf O Hf O O Hf O O O Hf Hf Hf O O O O O O O O O O O O Hf Hf O Hf Hf O O O Hf O O Hf O O O O O Hf O O O O O O Hf O O Hf O O O O Hf Sn O O O Al O O O Sn O Sn O O Al O O O O Al O Sn Al", "tags": "0000001010011001100101110011100000010111111100110101001010111010101111111112112222111122112121221122222111122212112212111111212121221221221122221111111111111111111111", "positions_angstrom": [[5.554, 1.892, 6.291], [6.562, 4.452, 5.782], [10.26, 9.547, 7.728], [0.335, 1.472, 8.847], [4.855, 10.169, 7.655], [3.696, 0.195, 5.314], [0.537, 6.217, 14.518], [0.95, 10.071, 5.401], [1.802, 9.96, 12.579], [6.982, 8.707, 7.756], [5.445, 3.518, 6.585], [4.985, 2.898, 16.016], [4.966, 2.386, 11.136], [2.313, 3.588, 6.218], [0.058, 5.784, 7.994], [3.575, 7.212, 9.719], [0.517, 7.956, 12.015], [0.138, 5.9, 6.379], [1.889, 1.726, 8.45], [7.152, 8.273, 16.898], [4.656, 7.613, 8.56], [2.498, 6.297, 8.905], [2.154, 6.362, 14.26], [7.317, 3.598, 10.116], [2.177, 0.62, 5.775], [10.296, 10.442, 9.057], [7.667, 5.622, 12.554], [2.934, 1.661, 9.66], [7.266, 1.298, 11.113], [8.821, 9.131, 5.698], [3.919, 3.954, 6.127], [5.776, 3.847, 8.175], [0.394, 7.495, 6.029], [2.238, 0.575, 7.383], [6.264, 9.827, 5.515], [6.273, 9.218, 11.601], [7.304, 8.705, 6.143], [3.331, 2.495, 10.994], [0.937, 6.22, 9.213], [2.966, 5.608, 15.438], [8.87, 10.433, 9.76], [6.545, 5.909, 10.027], [2.861, 8.464, 10.494], [3.568, 5.176, 11.872], [7.601, 5.665, 6.225], [6.919, 4.729, 8.979], [8.538, 0.36, 11.289], [9.735, 1.04, 12.137], [7.612, 5.646, 7.847], [4.139, 6.349, 10.929], [9.173, 5.46, 5.778], [7.86, 4.338, 15.077], [2.057, 3.175, 7.766], [10.387, 9.056, 6.185], [0.849, 10.067, 10.259], [5.102, 0.3, 6.171], [7.245, 6.548, 11.33], [5.566, 8.991, 8.521], [0.344, 5.59, 10.619], [1.549, 9.02, 11.263], [6.547, 2.694, 11.257], [7.103, 7.134, 5.688], [6.215, 7.643, 11.889], [1.957, 2.213, 5.352], [10.2, 7.081, 10.94], [1.336, 4.87, 5.868], [5.846, 9.473, 10.048], [8.634, 7.226, 10.86], [2.37, 5.696, 12.803], [0.35, 7.712, 9.554], [3.036, 4.074, 10.813], [7.824, 9.589, 11.996], [6.732, 0.1, 19.381], [4.327, 0.911, 17.544], [6.962, 1.458, 17.888], [1.713, 6.947, 21.997], [6.53, 6.859, 17.478], [5.759, 6.437, 14.828], [8.713, 5.581, 23.473], [10.463, 4.282, 23.102], [5.216, 1.698, 22.0], [5.216, 5.578, 23.469], [1.402, 2.972, 18.178], [7.194, 0.867, 14.545], [8.754, 2.397, 18.043], [10.515, 5.794, 19.221], [6.961, 9.531, 23.099], [6.966, 4.285, 23.1], [4.742, 4.562, 12.77], [3.429, 8.188, 19.265], [6.962, 8.058, 21.707], [1.812, 4.808, 18.846], [1.712, 1.696, 22.001], [10.224, 6.34, 17.268], [1.712, 8.387, 23.522], [8.711, 0.329, 23.476], [1.987, 9.676, 14.692], [10.687, -0.02, 19.388], [10.461, 9.532, 23.1], [3.464, 2.808, 21.715], [10.464, 2.808, 21.714], [8.71, 8.388, 23.519], [5.217, 3.138, 23.526], [2.068, 2.088, 16.369], [5.974, 8.882, 15.921], [4.947, 6.725, 19.857], [1.797, 7.003, 19.905], [5.21, 0.329, 23.472], [10.463, 8.058, 21.71], [3.463, 8.059, 21.71], [4.856, 9.604, 19.534], [8.713, 6.946, 21.994], [3.723, 4.899, 19.54], [10.112, 8.83, 18.596], [5.212, 6.946, 21.995], [3.464, 4.282, 23.102], [1.655, 1.647, 19.896], [1.714, 5.577, 23.47], [8.609, 6.395, 19.782], [6.774, 5.641, 19.17], [0.829, 9.015, 16.055], [2.351, 2.014, 12.169], [9.84, 5.117, 15.523], [9.162, 1.95, 16.067], [8.714, 3.139, 23.526], [8.557, 8.08, 16.153], [10.46, 5.529, 21.514], [10.573, 1.339, 17.962], [8.713, 1.696, 22.002], [5.345, 1.586, 19.912], [1.713, 3.136, 23.529], [3.456, 0.28, 21.515], [0.395, 3.826, 16.517], [3.463, 5.531, 21.515], [10.459, 0.28, 21.516], [3.539, 0.803, 19.347], [5.213, 8.386, 23.523], [6.96, 0.28, 21.515], [5.491, 2.913, 17.964], [10.124, 3.336, 14.16], [1.71, 0.328, 23.474], [6.965, 5.53, 21.512], [6.966, 2.809, 21.712], [3.462, 9.534, 23.1], [4.561, 6.393, 16.337], [3.788, 0.259, 14.978], [5.511, 4.116, 19.857], [8.706, 1.106, 19.765], [3.739, 1.678, 16.076], [7.338, 9.19, 18.218], [7.385, 4.01, 18.095], [2.154, 9.765, 19.162], [5.684, 10.2, 14.524], [2.671, 7.903, 14.207], [6.354, 4.905, 13.814], [0.86, 0.935, 14.365], [4.765, 5.028, 17.76], [0.438, 2.27, 15.47], [6.956, 3.109, 12.836], [3.592, 7.692, 17.433], [10.008, 3.825, 18.957], [5.253, 9.91, 12.651], [0.96, 1.082, 12.601], [3.452, 2.939, 18.725], [8.299, 2.451, 14.289], [10.112, 8.167, 16.965]]}, "run_times": ["melt and quench of 2 cells with the learned potential PET-MAD, 64 runs (166 atoms): 2,218 to 4,771 s each on 4 vCPUs (AMD EPYC, Intel Xeon).", "r²SCAN relaxation, 128 runs (166 atoms): 93 to 1,556 s each on 16 vCPUs (AMD EPYC, Intel Xeon).", "HSE06 single point, 4 runs (166 atoms): 420 to 564 s each on 16 vCPUs (AMD EPYC)."]}